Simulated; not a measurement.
{"formula": "TlPbFeF6", "space_group": "P3", "property": "orbital make-up of the electronic states", "method": {"name": "r²SCAN+U (U = 2.5 eV on Fe), with Löwdin's projections of the states", "program": "our DFT code", "known_error": "In our tests on eleven compounds of Cr to Ni, VASP's U, which acts on other orbitals than our DFT code's, gave the d states 1 to 9 points more of the valence edge, in one made the lowest empty state another band's, and moved the d states' centre up by up to 0.4 eV and the anion's p down by up to 0.6 in the five where those were compared, while another choice of orbitals often changes a share by 10 to 60% of itself."}, "notes": ["Our DFT code projects the states on free atoms' orbitals, made orthogonal by Löwdin's method, and our own script averages over energy, so counts and shares are approximate.", "A shell's centre is the mean energy of the middle 80% of its filled states, over all its element's atoms, and its marks are the means around their 10% and 90% points. Its count includes its share of the bonds, so a formally empty shell has one too.", "What a shell has below the lowest energy that is counted, as in the 2s bands of N, O and F, is left out, so its count can be short.", "Energies are from the valence-band top, and states are counted down to −12 eV, or −17 for Tl 6s and Pb 6s. A shell may have gaps between its marks, so its centre is a mean and needn't be a level. Weight in a distant band can pull a mark far out, and the centre too.", "The U lowers the filled states of the shell that it acts on and raises the empty ones, so these figures depend on its size.", "The shares of the highest filled and the lowest empty state are means over any states that are degenerate with them. Those within 0.3 eV can differ, since a flatter band nearby can outweigh that state.", "The rest of the states lies in shells that aren't named, such as most elements' outer s, or in no orbital, as between the atoms. Most metals' empty p shells aren't projected on, so their neighbours' counts and shares take in part of that weight.", "These states are calculated without spin–orbit coupling, which would split Pb 6p and Tl 6p.", "The remaining notes are on the crystal's structure and ground state.", "In our tests on five chlorides and bromides, the gap in r²SCAN with a U was up to 1.5 eV too narrow. We have tested no fluoride, whose gap may be several eV too narrow.", "r²SCAN+U can choose the wrong magnetic order, or give one to a crystal that really has none."], "structure": {"cell": {"a": 5.814, "c": 4.858}, "sites": [["Tl", "1a", 0, 0, 0], ["Pb", "1b", "1/3", "2/3", 0.4955], ["Fe", "1c", "2/3", "1/3", 0.6406], ["F", "3d", 0.3533, 0.2326, 0.4211], ["F", "3d", 0.4686, 0.0013, 0.8486]], "relaxed_in": "r²SCAN+U (U = 2.5 eV on Fe)", "starting_structure": "a calculated one from the Alexandria database"}, "values": {"filled_shells": {"Tl 6s": {"electrons_per_atom": 1.9, "centre_eV": -1.5, "lower_mark_eV": -4.7, "upper_mark_eV": -0.1}, "Tl 6p": {"electrons_per_atom": 0.4, "centre_eV": -3.36, "lower_mark_eV": -5.6, "upper_mark_eV": -1.7}, "Pb 6s": {"electrons_per_atom": 1.9, "centre_eV": -5.07, "lower_mark_eV": -7.1, "upper_mark_eV": -1.1}, "Pb 6p": {"electrons_per_atom": 0.7, "centre_eV": -3.45, "lower_mark_eV": -4.7, "upper_mark_eV": -1.6}, "Fe 3d": {"electrons_per_atom": 5.5, "centre_eV": -5.91, "lower_mark_eV": -7.1, "upper_mark_eV": -2.1}, "F 2p": {"electrons_per_atom": 5.6, "centre_eV": -3.02, "lower_mark_eV": -4.9, "upper_mark_eV": -1.6}}, "shares_within_0.3_eV_of_the_valence_band_top_percent": {"Tl 6s": 55, "F 2p": 38, "Fe 3d": 4, "Tl 6p": 1, "Pb 6p": 1, "the rest": 1}, "shares_within_0.3_eV_of_the_conduction_band_bottom_percent": {"Fe 3d": 91, "F 2p": 7, "Pb 6p": 1}, "shares_of_the_highest_filled_state_percent": {"Tl 6s": 54, "F 2p": 40, "Fe 3d": 5, "Tl 6p": 1, "the rest": 1}, "shares_of_the_lowest_empty_state_percent": {"Fe 3d": 91, "F 2p": 5, "Pb 6p": 2, "Tl 6p": 1, "the rest": 1}}, "ground_state": {"method": "r²SCAN+U", "program": "our DFT code", "energy_above_hull_meV_per_atom": 31, "magnetic_order": "antiferromagnetic"}, "run_times": {"this_property": ["Our DFT code, r²SCAN+U single point with density of states (18 atoms, 80 k-points, 704-point k-mesh for the density of states, spin-polarised): 4.8 min on 16 vCPUs (Intel Xeon)."]}}